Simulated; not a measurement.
{"material": "amorphous SiO₂/largely crystalline HfO₂ with an oxide layer of 75% Ho and 25% Ti", "family": "dipole layers between amorphous silica and largely crystalline hafnia", "design": {"dopant": "Ti", "codopant": "Ho", "share": 75}, "added_cations_1e14_per_cm2": {"Ho": 5.44, "Ti": 1.81}, "method": "Learned potentials made this structure. NEP89 quenched the two films, and PET-MAD relaxed them, and then, with every mass set to 25 u, melted the middle of the stack at 5000 K, held it at 3200 K for 4.5 ps, cooled it to 1400 K in 9 ps and then to 100 K, and relaxed it. r²SCAN in our DFT code at 500 eV (PAW, Γ point, dipole correction) then relaxed it for up to 12 steps, towards 0.12 eV/Å. Atoms tagged 0 stayed where the potentials put them, and those tagged 2 moved as one body. The undoped stacks' and crystalline oxides' values were calculated beforehand in our DFT code, with the same PAW files. A threshold shift is the vacuum step of a blank, which is the same stack with a layer of HfO₂, less this stack's. The learned potential is poor for open 4f shells, so it melted Y in place of Ho, and only the DFT relaxation tells the two apart. There Ho is trivalent, with its 4f electrons held in the core, so their levels are left out of the gap.", "check_against_measurements": "This method missed its check: for six elements, differences between mean shifts were 0.32 V off, where 0.25 was allowed and predicting no change gives 0.44. That supports a large change's direction, and not its size. The other quantities are unchecked. No measured shift was compared for Ho. Measured with Ti alone, in other stacks: about +0.25 V for 1 nm of its oxide (Maeng et al., Applied Physics Letters 96, 082905, 2010).", "limits": "There is no silicon channel, gate metal or fixed charge, and the layer was put at the interface by hand. The potentials have no explicit long-range electrostatics. PET-MAD's energies favour large dipoles more than r²SCAN's do, so it probably exaggerates differences between layers. The slab's free faces can set its gap. The melt's height is fixed by an assumed volume for each oxide, which the added thickness mostly repeats.", "note": "This is one small glass. Its step scatters from glass to glass by 0.6 to 1.2 V, depending on the layer, so only the mean of many is a prediction. A state's shares are as our DFT code divides it among the atoms, and another division would give other shares.", "caution": "Some of these results are doubtful; see the notes after them.", "zero_of_the_shifts": "The blank only adds HfO₂ to HfO₂, which should shift nothing, yet its vacuum step lies 0.26 ± 0.05 V from that of the stack with no layer, for an unknown cause. So the zero of these shifts is unsure by about that much, and those from the blank were mostly more negative than the measured ones. This layer's mean shift is negative from the blank and positive from the stack with no layer, so the calculation doesn't show which way it moves a threshold.", "threshold_shift_of_all_cells_V": {"mean": -0.199, "standard_error": 0.074, "cells": 127, "mean_from_the_stack_with_no_layer": 0.061}, "r2SCAN": {"vacuum_step_hafnia_less_silica_eV": -2.067, "slab_gap_eV": 3.108, "highest_filled_state_shares": {"O": 0.96, "Si": 0.02, "Hf": 0.01, "Ho": 0.01, "Ti": 0.0}, "lowest_empty_state_shares": {"O": 0.19, "Si": 0.0, "Hf": 0.03, "Ho": 0.0, "Ti": 0.77}, "threshold_shift_V": 0.243, "largest_force_left_eV_per_angstrom": 0.089, "dopants": {"Ho": {"effective_coordination_number": 5.05, "oxygen_bond_angstrom": 2.218, "share_of_its_oxygens_on_Si": 0.42, "share_of_its_oxygens_on_Hf": 0.62}, "Ti": {"effective_coordination_number": 4.24, "oxygen_bond_angstrom": 1.852, "share_of_its_oxygens_on_Si": 0.0, "share_of_its_oxygens_on_Hf": 0.75}}, "Si_O_Si_bridges": 41, "oxygens_on_one_Si": 14, "O_O_bonds": 0}, "structure_from_the_learned_potentials": {"cell_angstrom": [10.5, 10.5, 29.0], "elements": "O Si O O O O O O Si Si O O O Si O O O Si O O Si O O O Si Si O Si Si Si Si O O O O O O Si Si O Si O Si O O O O O Si Si O O O Si O O O Si O O Si O Si O O Si Si O O O O O Hf O O O Hf O O O O O O O O O Hf O Hf O O O O O O O Hf O O O O O Hf O Hf O O O Hf O Hf Hf Hf O O O Hf O Hf Hf O O O Hf Hf O Hf O Hf O O Hf O O O Hf O Hf Hf Hf O Hf O O O O O Ho O O Ti O Ho O O O Ho Ho Ho O O O Ho Ti O", "tags": "110000110001111101010001101100011000100010010101110001001001010101101000212111222211222212122122111221111212222212121111211221222122111112122111111111111111111111111", "positions_angstrom": [[0.773, 4.131, 11.995], [0.795, 1.111, 9.328], [7.84, 9.416, 5.689], [8.157, 5.403, 7.478], [1.144, 0.239, 5.935], [3.814, 4.537, 5.676], [6.408, 9.167, 10.715], [6.653, 0.973, 9.755], [5.002, 1.686, 6.211], [2.759, 5.348, 6.639], [5.724, 2.92, 5.465], [3.627, 4.338, 11.945], [4.264, 10.272, 9.825], [3.953, 8.144, 13.201], [6.244, 4.439, 12.175], [9.151, 0.061, 15.161], [7.448, 3.324, 8.986], [6.766, 8.634, 12.206], [1.737, 1.59, 8.057], [2.837, 6.972, 13.49], [8.158, 5.497, 5.85], [0.932, 2.723, 5.737], [3.029, 6.828, 6.057], [9.47, 4.679, 9.916], [9.294, 6.554, 15.111], [9.995, 9.21, 8.741], [9.786, 8.541, 10.148], [10.06, 3.589, 11.017], [6.322, 9.556, 6.255], [4.019, 7.942, 6.673], [8.679, 4.283, 8.528], [5.157, 5.654, 10.073], [8.168, 7.872, 12.035], [1.177, 5.092, 6.537], [6.14, 9.698, 7.873], [0.122, 8.522, 5.692], [0.435, 6.491, 15.184], [4.744, 5.787, 8.535], [5.435, 4.437, 5.92], [9.903, 0.354, 8.79], [5.003, 4.378, 11.135], [5.652, 0.36, 5.594], [0.051, 3.935, 6.315], [5.113, 3.092, 10.124], [9.838, 3.474, 7.71], [1.717, 0.13, 10.281], [8.956, 8.503, 7.728], [9.456, 10.249, 12.214], [9.576, 8.724, 11.744], [6.154, 2.375, 9.13], [4.578, 7.365, 8.109], [5.369, 8.294, 5.841], [9.338, 4.465, 5.361], [8.057, 9.402, 14.847], [8.583, 6.984, 5.45], [2.973, 9.179, 6.582], [0.29, 2.345, 10.245], [1.333, 9.26, 6.539], [5.412, 1.902, 7.756], [3.315, 1.251, 12.004], [9.041, 8.372, 6.107], [3.352, 9.168, 12.083], [1.845, 1.586, 6.438], [6.821, 7.668, 18.097], [5.596, 4.886, 7.482], [3.175, 10.47, 11.051], [5.853, 10.089, 9.481], [3.397, 1.702, 6.028], [0.284, 7.922, 12.406], [3.217, 5.222, 8.221], [0.969, 8.95, 8.096], [6.674, 5.241, 5.221], [6.436, 7.813, 23.353], [6.592, 9.49, 19.867], [10.392, 6.074, 23.726], [1.332, 6.106, 19.93], [7.959, 9.501, 18.312], [9.327, 2.495, 20.042], [2.334, 9.57, 23.773], [5.138, 9.562, 23.722], [2.652, 4.315, 21.949], [10.433, 4.326, 21.763], [1.322, 9.649, 19.612], [6.553, 2.569, 19.85], [2.334, 6.064, 23.767], [7.908, 0.816, 21.962], [6.434, 0.813, 23.349], [7.58, 9.567, 23.779], [2.836, 2.571, 18.546], [10.439, 0.817, 21.766], [6.868, 0.718, 18.107], [10.384, 2.578, 23.717], [2.658, 0.815, 21.958], [4.012, 9.508, 20.086], [5.189, 7.807, 21.764], [7.911, 7.82, 21.968], [2.855, 9.656, 18.276], [3.568, 6.076, 16.63], [6.864, 4.454, 18.024], [5.182, 4.312, 21.756], [2.328, 2.569, 23.768], [4.182, 8.557, 14.796], [5.508, 0.795, 19.634], [9.289, 9.649, 20.059], [0.4, 0.581, 16.156], [10.441, 7.831, 21.773], [1.84, 4.387, 18.223], [7.905, 4.321, 21.956], [3.772, 6.064, 22.24], [7.575, 2.566, 23.768], [9.023, 6.07, 22.252], [1.184, 4.319, 23.346], [7.304, 4.437, 13.802], [5.187, 0.809, 21.761], [8.923, 8.064, 14.658], [5.137, 6.058, 23.718], [5.435, 7.823, 19.633], [4.009, 0.844, 18.205], [0.193, 7.868, 19.634], [8.146, 6.014, 18.39], [5.133, 2.565, 23.715], [1.352, 2.55, 19.96], [4.354, 8.318, 17.834], [1.19, 7.82, 23.356], [1.185, 0.819, 23.351], [4.007, 6.055, 19.818], [3.774, 9.566, 22.245], [7.58, 6.063, 23.777], [9.018, 2.57, 22.243], [9.494, 4.376, 18.152], [10.39, 9.578, 23.737], [3.769, 2.566, 22.238], [4.049, 2.615, 20.133], [8.308, 6.156, 16.308], [7.174, 9.238, 16.189], [0.228, 4.31, 19.683], [0.676, 1.754, 14.61], [6.43, 4.314, 23.344], [0.122, 0.868, 19.622], [9.027, 9.57, 22.257], [2.659, 7.818, 21.961], [5.55, 4.289, 19.594], [9.504, 0.627, 17.833], [9.336, 6.102, 20.108], [7.076, 9.654, 13.535], [1.796, 7.631, 18.055], [9.008, 5.557, 13.837], [0.888, 6.091, 12.947], [1.467, 1.196, 17.846], [4.382, 3.786, 17.823], [2.625, 6.036, 18.563], [3.414, 3.562, 14.994], [8.037, 2.594, 18.194], [5.861, 5.267, 15.146], [9.389, 7.892, 18.152], [7.718, 2.745, 14.55], [2.515, 2.879, 13.007], [2.248, 7.62, 15.664], [5.699, 7.573, 16.137], [8.886, 3.156, 12.026], [6.558, 6.054, 19.942], [1.758, 9.646, 16.323], [9.2, 1.515, 13.386], [4.409, 4.504, 16.042], [5.489, 7.738, 12.727]]}, "structure_after_r2SCAN": {"cell_angstrom": [10.5, 10.5, 29.0], "elements": "O Si O O O O O O Si Si O O O Si O O O Si O O Si O O O Si Si O Si Si Si Si O O O O O O Si Si O Si O Si O O O O O Si Si O O O Si O O O Si O O Si O Si O O Si Si O O O O O Hf O O O Hf O O O O O O O O O Hf O Hf O O O O O O O Hf O O O O O Hf O Hf O O O Hf O Hf Hf Hf O O O Hf O Hf Hf O O O Hf Hf O Hf O Hf O O Hf O O O Hf O Hf Hf Hf O Hf O O O O O Ho O O Ti O Ho O O O Ho Ho Ho O O O Ho Ti O", "tags": "110000110001111101010001101100011000100010010101110001001001010101101000212111222211222212122122111221111212222212121111211221222122111112122111111111111111111111111", "positions_angstrom": [[0.686, 4.029, 11.944], [0.764, 1.134, 9.302], [7.84, 9.416, 5.689], [8.157, 5.403, 7.478], [1.144, 0.239, 5.935], [3.814, 4.537, 5.676], [6.345, 9.084, 10.521], [6.64, 0.984, 9.773], [5.002, 1.686, 6.211], [2.759, 5.348, 6.639], [5.724, 2.92, 5.465], [3.473, 4.329, 11.796], [4.234, 10.357, 9.658], [4.002, 8.099, 12.886], [6.127, 4.325, 12.174], [9.075, 0.114, 14.8], [7.448, 3.324, 8.986], [6.792, 8.572, 11.964], [1.737, 1.59, 8.057], [2.957, 6.875, 13.146], [8.158, 5.497, 5.85], [0.932, 2.723, 5.737], [3.029, 6.828, 6.057], [9.465, 4.741, 9.89], [9.372, 6.558, 14.58], [9.995, 9.21, 8.741], [9.901, 8.43, 10.091], [9.96, 3.607, 10.967], [6.322, 9.556, 6.255], [4.019, 7.942, 6.673], [8.679, 4.283, 8.528], [5.135, 5.648, 10.08], [8.202, 7.835, 11.832], [1.177, 5.092, 6.537], [6.14, 9.698, 7.873], [0.122, 8.522, 5.692], [0.494, 6.384, 14.735], [4.744, 5.787, 8.535], [5.435, 4.437, 5.92], [9.903, 0.354, 8.79], [4.918, 4.348, 11.102], [5.652, 0.36, 5.594], [0.051, 3.935, 6.315], [5.059, 3.085, 10.072], [9.838, 3.474, 7.71], [1.69, 0.188, 10.266], [8.956, 8.503, 7.728], [9.459, 10.224, 12.018], [9.633, 8.682, 11.656], [6.144, 2.383, 9.124], [4.578, 7.365, 8.109], [5.369, 8.294, 5.841], [9.338, 4.465, 5.361], [8.071, 9.401, 14.463], [8.583, 6.984, 5.45], [2.973, 9.179, 6.582], [0.145, 2.322, 10.225], [1.333, 9.26, 6.539], [5.412, 1.902, 7.756], [3.415, 1.17, 11.941], [9.041, 8.372, 6.107], [3.388, 9.077, 11.765], [1.845, 1.586, 6.438], [6.805, 7.598, 17.523], [5.596, 4.886, 7.482], [3.189, 10.477, 10.91], [5.823, 10.13, 9.406], [3.397, 1.702, 6.028], [0.365, 7.958, 12.364], [3.217, 5.222, 8.221], [0.969, 8.95, 8.096], [6.674, 5.241, 5.221], [6.42, 7.789, 22.732], [6.57, 9.471, 19.269], [10.376, 6.051, 23.106], [1.309, 6.076, 19.367], [7.938, 9.479, 17.748], [9.319, 2.494, 19.391], [2.318, 9.547, 23.153], [5.123, 9.538, 23.102], [2.636, 4.292, 21.329], [10.417, 4.303, 21.142], [1.306, 9.646, 19.0], [6.59, 2.543, 19.189], [2.318, 6.041, 23.147], [7.892, 0.793, 21.341], [6.418, 0.79, 22.729], [7.564, 9.543, 23.158], [2.829, 2.57, 17.963], [10.423, 0.794, 21.145], [6.862, 0.696, 17.492], [10.368, 2.554, 23.096], [2.642, 0.792, 21.338], [3.999, 9.484, 19.493], [5.173, 7.784, 21.144], [7.895, 7.797, 21.348], [2.883, 9.632, 17.726], [3.526, 6.076, 16.122], [6.863, 4.432, 17.413], [5.166, 4.289, 21.136], [2.312, 2.546, 23.148], [4.119, 8.607, 14.442], [5.518, 0.802, 19.012], [9.283, 9.596, 19.467], [0.406, 0.543, 15.674], [10.425, 7.808, 21.153], [1.811, 4.366, 17.639], [7.889, 4.298, 21.336], [3.756, 6.041, 21.619], [7.559, 2.543, 23.147], [9.007, 6.047, 21.632], [1.169, 4.295, 22.725], [7.458, 4.442, 13.607], [5.172, 0.785, 21.141], [9.053, 8.132, 14.345], [5.121, 6.034, 23.098], [5.432, 7.783, 19.041], [3.992, 0.834, 17.603], [0.178, 7.856, 19.016], [8.138, 5.972, 17.779], [5.117, 2.542, 23.094], [1.371, 2.537, 19.393], [4.342, 8.276, 17.274], [1.174, 7.797, 22.736], [1.169, 0.796, 22.73], [4.0, 6.043, 19.256], [3.758, 9.542, 21.624], [7.564, 6.04, 23.156], [9.002, 2.547, 21.622], [9.49, 4.352, 17.517], [10.374, 9.555, 23.116], [3.753, 2.543, 21.618], [4.072, 2.576, 19.53], [8.285, 6.036, 15.65], [7.124, 9.183, 15.729], [0.197, 4.27, 19.062], [0.652, 1.71, 14.115], [6.414, 4.291, 22.724], [0.109, 0.874, 19.038], [9.011, 9.547, 21.636], [2.643, 7.794, 21.34], [5.586, 4.256, 19.012], [9.497, 0.576, 17.3], [9.323, 6.071, 19.484], [7.07, 9.672, 13.19], [1.777, 7.605, 17.51], [9.081, 5.638, 13.266], [1.078, 6.058, 12.532], [1.43, 1.253, 17.267], [4.377, 3.826, 17.319], [2.6, 6.001, 18.029], [3.319, 3.424, 14.699], [8.025, 2.582, 17.425], [5.834, 5.294, 14.785], [9.38, 7.854, 17.523], [7.932, 2.841, 14.578], [2.414, 2.754, 12.813], [2.214, 7.615, 15.217], [5.659, 7.514, 15.602], [8.704, 3.242, 11.916], [6.568, 6.019, 19.368], [1.745, 9.626, 15.825], [9.165, 1.518, 13.102], [4.36, 4.513, 15.565], [5.564, 7.652, 12.562]]}, "notes_on_the_results": {"known_limit": "Where our DFT code holds a lanthanide's 4f shell in the core, it uses pslibrary's PAW files with an added f projector. That projector was set by agreement with VASP, so a repeat in VASP isn't wholly independent. "}, "run_times": ["melt and quench of 2 cells with the learned potential PET-MAD, 64 runs (165 atoms): 2,099 to 6,058 s each on 4 vCPUs (AMD EPYC, Intel Xeon).", "r²SCAN relaxation in our DFT code, 128 runs (165 atoms): 140 to 911 s each on 16 vCPUs (AMD EPYC, Intel Xeon).", "HSE06 single point in our DFT code, 4 runs (165 atoms): 481 to 736 s each on 16 vCPUs (AMD EPYC)."]}